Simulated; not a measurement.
{"formula": "Y2Mg2Pd3", "space_group": "C2/m", "property": "plasma frequency and Fermi velocity", "method": {"name": "r²SCAN", "program": "The DFT code and BoltzTraP2 26.3.1", "known_error": "In our tests on 28 metals, its plasma frequencies missed the measured ones by 13% in the median and were mostly too high, most of all in the magnets Fe and FeSn, at 1.7 and 2.6 times the measured."}, "notes": ["BoltzTraP2 interpolated the bands from 9434 irreducible k-points. The sums over the Fermi surface are at 300 K, without spin–orbit coupling. The plasma frequency is Drude's, unscreened. All electrons are taken to have one mean free path λ, which isn't calculated. Correlations that make electrons heavier are left out."], "structure": {"cell": {"a": 9.759, "b": 4.293, "c": 7.281, "beta": 106.55}, "sites": [["Y", "4i", 0.3713, 0, 0.1782], ["Mg", "4i", 0.1316, 0, 0.4224], ["Pd", "2a", 0, 0, 0], ["Pd", "4i", 0.3224, 0, 0.7739]], "relaxed_in": "r²SCAN", "starting_structure": "a calculated one from the Alexandria database"}, "values": {"plasma_frequency_eV": 4.25, "rms_fermi_velocity_1e5_m_per_s": 4.91, "resistivity_times_mean_free_path_1e-16_ohm_m2": 14.9, "lowest_plasma_frequency_eV": 3.89, "highest_plasma_frequency_eV": 4.62, "resistivity_times_mean_free_path_along_best_axis_1e-16_ohm_m2": 13.2, "resistivity_times_mean_free_path_along_worst_axis_1e-16_ohm_m2": 17.0}, "ground_state": {"method": "r²SCAN", "program": "dft", "energy_above_hull_meV_per_atom": 51, "magnetic_order": "none"}, "notes_on_the_results": {"notes": ["The plasma frequency is 4.62 eV at 5° from the normal to the ab plane, 4.20 along b and 3.89 at 5° from a, with a root mean square of 4.25. On their own k-mesh, these sums have 0.60 states per eV and atom at the Fermi level.", "The resistivity times λ is 13.2 × 10⁻¹⁶ Ω m² at 4° from the normal to the ab plane, 15.0 along b and 17.0 at 4° from a, with a harmonic mean of 14.9."]}, "run_times": {"this_property": ["r²SCAN single point with band energies, 15 runs (7 atoms, 384 k-points): from 9 s (bands at 164 k-points) to 35 s (bands at 1,572 k-points) on 16 vCPUs (AMD EPYC), summing to 4.2 min.", "BoltzTraP2, band interpolation and Boltzmann transport, 3 runs (7 atoms, 4 bands): from 5 s (164 irreducible k-points) to 7 s (1,107 irreducible k-points) on 4 vCPUs (AMD EPYC), summing to 18 s.", "BoltzTraP2, band interpolation and Boltzmann transport, 2 runs (7 atoms, 4 bands): 33 s (3,340 irreducible k-points) and 4.1 min (9,434 irreducible k-points) on 32 vCPUs (AMD EPYC).", "Together these used 3.6 vCPU-hours."]}}